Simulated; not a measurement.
{"material": "amorphous SiO₂/largely crystalline HfO₂ with an oxide layer of 75% Ho and 25% Ce", "family": "dipole layers between amorphous silica and largely crystalline hafnia", "design": {"dopant": "Ho", "codopant": "Ce", "share": 25}, "added_cations_1e14_per_cm2": {"Ce": 1.81, "Ho": 5.44}, "method": "Learned potentials made this structure. NEP89 quenched the two films, and PET-MAD relaxed them, and then, with every mass set to 25 u, melted the middle of the stack at 5000 K, held it at 3200 K for 4.5 ps, cooled it to 1400 K in 9 ps and then to 100 K, and relaxed it. r²SCAN in our DFT code at 500 eV (PAW, Γ point, dipole correction) then relaxed it for up to 12 steps, towards 0.12 eV/Å. Atoms tagged 0 stayed where the potentials put them, and those tagged 2 moved as one body. The undoped stacks' and crystalline oxides' values were calculated beforehand in our DFT code, with the same PAW files. A threshold shift is the vacuum step of a blank, which is the same stack with a layer of HfO₂, less this stack's. The learned potential is poor for open 4f shells, so it melted Y in place of Ho, and only the DFT relaxation tells the two apart. There Ho is trivalent, with its 4f electrons held in the core, so their levels are left out of the gap.", "check_against_measurements": "This method missed its check: for six elements, differences between mean shifts were 0.32 V off, where 0.25 was allowed and predicting no change gives 0.44. That supports a large change's direction, and not its size. The other quantities are unchecked. No measured shift was compared for Ce. No measured shift was compared for Ho.", "limits": "There is no silicon channel, gate metal or fixed charge, and the layer was put at the interface by hand. The potentials have no explicit long-range electrostatics. PET-MAD's energies favour large dipoles more than r²SCAN's do, so it probably exaggerates differences between layers. The slab's free faces can set its gap. The melt's height is fixed by an assumed volume for each oxide, which the added thickness mostly repeats.", "note": "This is one small glass. Its step scatters from glass to glass by 0.6 to 1.2 V, depending on the layer, so only the mean of many is a prediction. A state's shares are as our DFT code divides it among the atoms, and another division would give other shares.", "caution": "Some of these results are doubtful; see the notes after them.", "zero_of_the_shifts": "The blank only adds HfO₂ to HfO₂, which should shift nothing, yet its vacuum step lies 0.26 ± 0.05 V from that of the stack with no layer, for an unknown cause. So the zero of these shifts is unsure by about that much, and those from the blank were mostly more negative than the measured ones.", "threshold_shift_of_all_cells_V": {"mean": -0.411, "standard_error": 0.067, "cells": 126, "mean_from_the_stack_with_no_layer": -0.133}, "r2SCAN": {"vacuum_step_hafnia_less_silica_eV": 0.5, "slab_gap_eV": 1.309, "highest_filled_state_shares": {"O": 0.94, "Si": 0.01, "Hf": 0.03, "Ho": 0.01, "Ce": 0.01}, "lowest_empty_state_shares": {"O": 0.03, "Si": 0.0, "Hf": 0.0, "Ho": 0.0, "Ce": 0.97}, "threshold_shift_V": -2.361, "largest_force_left_eV_per_angstrom": 0.088, "dopants": {"Ce": {"effective_coordination_number": 4.26, "oxygen_bond_angstrom": 2.153, "share_of_its_oxygens_on_Si": 0.7, "share_of_its_oxygens_on_Hf": 0.2}, "Ho": {"effective_coordination_number": 5.18, "oxygen_bond_angstrom": 2.241, "share_of_its_oxygens_on_Si": 0.38, "share_of_its_oxygens_on_Hf": 0.72}}, "Si_O_Si_bridges": 40, "oxygens_on_one_Si": 16, "O_O_bonds": 0}, "structure_from_the_learned_potentials": {"cell_angstrom": [10.5, 10.5, 29.0], "elements": "O O O O Si O Si O O O O O Si O O Si Si Si O Si Si O O O Si O Si O O Si O O O Si O O O O O Si Si O O Si O O O O O Si Si O O O O O O Si Si O Si O O O Si Si O O Si O O Si O Hf Hf O O O O O O O O O O O O Hf O O Hf Hf O O O Hf Hf O O Hf O Hf Hf O Hf Hf Hf Hf O O Hf O Hf O O O O O O O O O O Hf O O O O Hf Hf Hf Hf O O O O Hf O Hf O O Hf O O O O O O O Ho O O Ho O Ho O O O Ce O Ho O Ho Ce Ho", "tags": "010011110010000101000110111100010010000011101100100010111111000110101101212112222211122112221222111211121121112222121111211121222112122222212111111111111111111111111", "positions_angstrom": [[7.958, 3.794, 7.508], [6.33, 8.679, 9.861], [5.118, 6.359, 5.208], [9.864, 5.05, 5.957], [2.977, 9.479, 9.493], [0.7, 3.157, 9.643], [4.481, 3.744, 10.204], [6.056, 10.168, 12.154], [9.252, 0.925, 7.659], [0.346, 1.408, 5.526], [4.582, 2.322, 10.921], [6.62, 9.999, 7.522], [1.799, 3.466, 8.47], [5.679, 4.941, 7.296], [5.818, 0.955, 5.349], [1.545, 7.88, 11.207], [1.825, 1.175, 6.204], [6.269, 8.703, 11.515], [1.164, 7.209, 6.415], [4.845, 2.131, 5.899], [5.746, 4.946, 5.664], [6.063, 3.776, 9.559], [0.162, 2.078, 14.421], [1.703, 10.051, 6.209], [1.681, 0.193, 11.834], [5.182, 7.582, 11.942], [8.259, 6.675, 12.101], [8.673, 6.693, 10.47], [5.318, 7.782, 7.537], [0.31, 5.913, 6.989], [3.46, 8.271, 5.863], [2.523, 0.647, 13.096], [8.858, 8.914, 8.688], [5.643, 9.071, 8.471], [3.002, 8.222, 10.513], [2.117, 8.838, 8.288], [7.311, 4.863, 5.199], [4.976, 3.59, 5.147], [1.847, 2.175, 7.492], [2.095, 8.552, 6.689], [9.534, 7.484, 9.339], [1.137, 9.172, 12.097], [8.43, 1.367, 12.981], [9.296, 1.217, 6.03], [9.288, 6.354, 13.26], [3.279, 3.818, 9.104], [4.357, 10.012, 8.789], [9.771, 6.56, 8.014], [0.431, 7.832, 10.019], [6.4, 3.652, 7.98], [5.002, 7.804, 5.937], [8.697, 2.614, 5.454], [1.666, 6.505, 11.976], [8.28, 0.032, 5.48], [7.697, 0.717, 9.79], [10.128, 7.911, 16.516], [4.472, 5.023, 11.255], [8.376, 10.444, 8.622], [9.085, 9.275, 16.658], [2.058, 2.293, 17.966], [6.719, 10.214, 5.884], [3.318, 1.574, 5.626], [5.481, 2.404, 7.41], [1.978, 3.309, 11.881], [0.608, 2.773, 11.226], [8.514, 4.124, 6.011], [2.423, 0.212, 10.342], [6.064, 8.851, 5.26], [9.417, 2.587, 13.501], [7.674, 8.235, 12.208], [1.253, 4.799, 7.721], [5.327, 6.004, 12.328], [6.246, 2.414, 22.029], [8.687, 9.449, 19.775], [7.71, 2.411, 23.422], [7.745, 9.277, 17.775], [10.116, 4.093, 20.123], [0.992, 5.914, 22.032], [0.993, 9.418, 22.029], [0.995, 2.417, 22.038], [8.968, 9.427, 21.831], [3.757, 7.668, 23.788], [10.18, 5.936, 18.358], [7.557, 4.148, 19.994], [10.169, 7.74, 20.163], [6.563, 4.159, 23.851], [3.72, 9.428, 21.832], [0.94, 0.637, 18.637], [4.908, 2.52, 18.182], [3.755, 4.166, 23.798], [5.133, 7.662, 22.322], [7.715, 5.911, 23.42], [9.855, 3.395, 12.103], [1.318, 7.666, 23.841], [8.971, 2.415, 21.839], [5.127, 0.664, 22.321], [9.026, 2.381, 16.351], [2.044, 9.469, 18.116], [10.063, 2.245, 18.258], [10.377, 0.667, 22.324], [4.832, 0.665, 20.128], [6.151, 4.234, 18.387], [3.554, 9.407, 19.649], [6.568, 7.662, 23.847], [3.451, 5.875, 19.684], [5.372, 2.579, 15.237], [7.715, 9.416, 23.418], [3.542, 2.388, 19.662], [10.123, 0.656, 20.241], [2.35, 0.682, 20.016], [2.465, 5.914, 23.418], [6.242, 9.413, 22.032], [2.464, 2.415, 23.426], [9.003, 4.166, 23.795], [4.857, 9.392, 18.12], [1.311, 0.664, 23.85], [4.726, 5.907, 18.082], [7.651, 7.701, 19.981], [9.585, 0.372, 16.331], [7.42, 5.844, 18.088], [9.002, 0.663, 23.796], [7.599, 0.686, 19.687], [4.886, 4.219, 20.13], [8.689, 5.902, 19.717], [6.56, 0.664, 23.847], [10.079, 9.483, 18.3], [3.753, 0.667, 23.794], [1.314, 4.168, 23.853], [10.38, 7.667, 22.319], [8.668, 2.435, 19.749], [0.79, 7.707, 18.434], [10.379, 4.163, 22.327], [5.602, 4.258, 16.307], [8.97, 5.917, 21.835], [9.007, 7.668, 23.788], [3.722, 5.912, 21.835], [2.464, 9.419, 23.416], [3.72, 2.419, 21.84], [5.127, 4.16, 22.326], [8.603, 3.495, 14.591], [6.244, 5.91, 22.036], [0.788, 4.119, 18.38], [4.824, 7.648, 20.187], [4.304, 1.031, 15.7], [4.541, 5.759, 13.721], [8.154, 8.942, 15.323], [6.921, 5.682, 12.203], [5.912, 2.359, 13.331], [7.636, 2.767, 17.863], [3.634, 5.316, 16.158], [2.344, 7.581, 19.762], [3.352, 3.451, 14.886], [6.176, 7.659, 18.399], [2.352, 4.126, 19.81], [2.288, 1.521, 14.989], [1.659, 5.757, 14.899], [7.036, 1.403, 15.793], [0.432, 1.182, 11.471], [6.586, 1.834, 11.497], [10.311, 4.04, 16.529], [6.096, 0.677, 18.01], [2.133, 5.748, 17.803], [10.002, 5.935, 15.344], [2.45, 4.92, 13.135], [7.307, 10.416, 14.177]]}, "structure_after_r2SCAN": {"cell_angstrom": [10.5, 10.5, 29.0], "elements": "O O O O Si O Si O O O O O Si O O Si Si Si O Si Si O O O Si O Si O O Si O O O Si O O O O O Si Si O O Si O O O O O Si Si O O O O O O Si Si O Si O O O Si Si O O Si O O Si O Hf Hf O O O O O O O O O O O O Hf O O Hf Hf O O O Hf Hf O O Hf O Hf Hf O Hf Hf Hf Hf O O Hf O Hf O O O O O O O O O O Hf O O O O Hf Hf Hf Hf O O O O Hf O Hf O O Hf O O O O O O O Ho O O Ho O Ho O O O Ce O Ho O Ho Ce Ho", "tags": "010011110010000101000110111100010010000011101100100010111111000110101101212112222211122112221222111211121121112222121111211121222112122222212111111111111111111111111", "positions_angstrom": [[7.958, 3.794, 7.508], [6.34, 8.685, 9.855], [5.118, 6.359, 5.208], [9.864, 5.05, 5.957], [2.974, 9.475, 9.492], [0.634, 3.122, 9.544], [4.458, 3.687, 10.163], [6.077, 10.047, 12.216], [9.252, 0.925, 7.659], [0.346, 1.408, 5.526], [4.492, 2.224, 10.773], [6.62, 9.999, 7.522], [1.799, 3.466, 8.47], [5.679, 4.941, 7.296], [5.818, 0.955, 5.349], [1.528, 7.862, 11.175], [1.825, 1.175, 6.204], [6.265, 8.618, 11.506], [1.164, 7.209, 6.415], [4.845, 2.131, 5.899], [5.746, 4.946, 5.664], [6.049, 3.75, 9.55], [0.027, 1.93, 14.172], [1.703, 10.051, 6.209], [1.624, 0.178, 11.791], [5.174, 7.49, 11.844], [8.25, 6.558, 12.026], [8.635, 6.65, 10.399], [5.318, 7.782, 7.537], [0.31, 5.913, 6.989], [3.46, 8.271, 5.863], [2.447, 0.684, 13.024], [8.858, 8.914, 8.688], [5.643, 9.071, 8.471], [2.996, 8.216, 10.502], [2.117, 8.838, 8.288], [7.311, 4.863, 5.199], [4.976, 3.59, 5.147], [1.847, 2.175, 7.492], [2.095, 8.552, 6.689], [9.519, 7.48, 9.327], [1.116, 9.145, 12.077], [8.334, 1.261, 12.775], [9.296, 1.217, 6.03], [9.326, 6.169, 13.101], [3.268, 3.846, 9.066], [4.357, 10.012, 8.789], [9.771, 6.56, 8.014], [0.404, 7.866, 9.995], [6.4, 3.652, 7.98], [5.002, 7.804, 5.937], [8.697, 2.614, 5.454], [1.632, 6.443, 11.845], [8.28, 0.032, 5.48], [7.673, 0.718, 9.764], [10.39, 7.722, 16.144], [4.446, 4.937, 11.232], [8.394, 10.444, 8.634], [9.209, 8.942, 16.303], [2.149, 2.06, 17.455], [6.719, 10.214, 5.884], [3.318, 1.574, 5.626], [5.481, 2.404, 7.41], [1.893, 3.226, 11.766], [0.533, 2.697, 11.105], [8.514, 4.124, 6.011], [2.393, 0.204, 10.312], [6.064, 8.851, 5.26], [9.303, 2.504, 13.262], [7.684, 8.138, 12.188], [1.253, 4.799, 7.721], [5.308, 5.924, 12.274], [6.443, 2.192, 21.583], [8.875, 9.226, 19.348], [7.907, 2.19, 22.975], [7.876, 9.053, 17.427], [10.312, 3.843, 19.624], [1.19, 5.692, 21.586], [1.19, 9.197, 21.582], [1.192, 2.195, 21.592], [9.165, 9.205, 21.385], [3.954, 7.446, 23.342], [10.307, 5.734, 17.855], [7.75, 3.94, 19.559], [10.36, 7.545, 19.688], [6.76, 3.938, 23.405], [3.917, 9.206, 21.386], [1.128, 0.412, 18.249], [5.061, 2.289, 17.676], [3.952, 3.944, 23.352], [5.33, 7.44, 21.876], [7.912, 5.689, 22.974], [9.742, 3.327, 11.898], [1.515, 7.445, 23.394], [9.168, 2.193, 21.393], [5.324, 0.442, 21.875], [9.09, 2.112, 15.963], [2.206, 9.24, 17.733], [10.154, 1.866, 17.753], [10.574, 0.445, 21.877], [5.039, 0.458, 19.665], [6.315, 4.026, 17.973], [3.744, 9.18, 19.225], [6.765, 7.44, 23.401], [3.622, 5.678, 19.285], [5.369, 2.332, 15.081], [7.912, 9.194, 22.971], [3.741, 2.179, 19.221], [10.316, 0.427, 19.813], [2.56, 0.498, 19.588], [2.662, 5.692, 22.971], [6.439, 9.192, 21.586], [2.661, 2.194, 22.98], [9.2, 3.944, 23.349], [5.027, 9.149, 17.691], [1.508, 0.442, 23.404], [4.904, 5.726, 17.708], [7.834, 7.462, 19.548], [9.409, -0.013, 15.641], [7.601, 5.62, 17.624], [9.199, 0.442, 23.35], [7.782, 0.46, 19.301], [5.067, 3.969, 19.688], [8.858, 5.686, 19.27], [6.757, 0.442, 23.4], [10.209, 9.356, 17.795], [3.95, 0.445, 23.348], [1.511, 3.946, 23.406], [10.577, 7.445, 21.873], [8.839, 2.2, 19.317], [1.011, 7.476, 18.006], [10.576, 3.942, 21.88], [5.718, 4.113, 15.945], [9.167, 5.695, 21.389], [9.204, 7.446, 23.342], [3.919, 5.69, 21.389], [2.661, 9.197, 22.97], [3.917, 2.197, 21.394], [5.324, 3.939, 21.88], [8.496, 3.376, 14.375], [6.441, 5.688, 21.59], [0.955, 3.938, 17.92], [5.021, 7.436, 19.752], [4.161, 0.868, 15.414], [4.508, 5.764, 13.664], [8.229, 8.292, 15.103], [6.896, 5.604, 12.141], [5.796, 2.588, 13.15], [7.733, 2.514, 17.471], [3.848, 5.257, 15.804], [2.533, 7.385, 19.385], [3.34, 3.4, 14.742], [6.354, 7.437, 17.986], [2.546, 3.885, 19.32], [2.245, 1.555, 14.94], [1.553, 5.614, 14.715], [6.975, 1.053, 15.446], [0.345, 1.102, 11.336], [6.449, 1.689, 11.497], [10.378, 3.781, 16.171], [6.272, 0.42, 17.688], [2.281, 5.621, 17.459], [9.874, 5.776, 15.212], [2.368, 4.849, 13.027], [7.699, 10.011, 14.031]]}, "notes_on_the_results": {"known_limit": "Where our DFT code holds a lanthanide's 4f shell in the core, it uses pslibrary's PAW files with an added f projector. That projector was set by agreement with VASP, so a repeat in VASP isn't wholly independent. "}, "run_times": ["melt and quench of 2 cells with the learned potential PET-MAD, 64 runs (165 atoms): 2,097 to 5,542 s each on 4 vCPUs (AMD EPYC, Intel Xeon).", "r²SCAN relaxation in our DFT code, 128 runs (165 atoms): 341 to 6,477 s each on 16 vCPUs (AMD EPYC, Intel Xeon).", "HSE06 single point in our DFT code, 4 runs (165 atoms): 601 to 777 s each on 16 vCPUs (AMD EPYC)."]}